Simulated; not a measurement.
{"formula": "Y4Au5In", "space_group": "P4/mmm", "property": "orbital make-up of the electronic states", "method": {"name": "r²SCAN, with Löwdin's projections of the states", "program": "our DFT code", "known_error": "In our tests on 61 crystals, our DFT code and VASP agreed within 0.05 eV on a centre and 1 point on a share nine times in ten, but another choice of orbitals often changes a share by 10 to 60% of itself, and typically moves a centre by 0.1 eV, or by 0.3 for an early metal's d and 0.7 for a metal's p."}, "notes": ["Our DFT code projects the states on free atoms' orbitals, made orthogonal by Löwdin's method, and our own script averages over energy, so counts and shares are approximate.", "A shell's centre is the mean energy of the middle 80% of its filled states, over all its element's atoms, and its marks are the means around their 10% and 90% points. Its count includes its share of the bonds, so a formally empty shell has one too.", "Energies are from the Fermi level, and states are counted down to −12 eV, or −17 for Y 4d, In 5s and In 5p. A shell may have gaps between its marks, so its centre is a mean and needn't be a level. Weight in a distant band can pull a mark far out, and the centre too.", "Densities of states are of both spins, and are converged to about 5%, except beside narrow peaks and in dips. Those at the Fermi level are averaged over about 0.1 eV, so beside a steep edge they take in its tail.", "The rest of the states lies in shells that aren't named, such as most elements' outer s, or in no orbital, as between the atoms. Most metals' empty p shells aren't projected on, so their neighbours' counts and shares take in part of that weight.", "The d shell of Y is wide enough to take in part of the neighbours' states, so its weight in the filled states and at the Fermi level can be too high.", "These states are calculated without spin–orbit coupling, which would split Au 5d and In 5p."], "structure": {"cell": {"a": 3.589, "c": 17.496}, "sites": [["Y", "2g", 0, 0, 0.1026], ["Y", "2g", 0, 0, 0.3083], ["Au", "1c", 0.5, 0.5, 0], ["Au", "2h", 0.5, 0.5, 0.2039], ["Au", "2h", 0.5, 0.5, 0.4008], ["In", "1b", 0, 0, 0.5]], "relaxed_in": "r²SCAN", "starting_structure": "a calculated one from the Alexandria database"}, "values": {"filled_shells": {"Y 4d": {"electrons_per_atom": 2.1, "centre_eV": -2.75, "lower_mark_eV": -5.7, "upper_mark_eV": -0.3}, "Au 5d": {"electrons_per_atom": 9.6, "centre_eV": -4.99, "lower_mark_eV": -5.7, "upper_mark_eV": -4.0}, "In 5s": {"electrons_per_atom": 1.4, "centre_eV": -5.14, "lower_mark_eV": -8.4, "upper_mark_eV": -1.2}, "In 5p": {"electrons_per_atom": 2.2, "centre_eV": -3.27, "lower_mark_eV": -7.0, "upper_mark_eV": -0.3}}, "states_at_the_fermi_level_per_eV_per_atom": 0.55, "mean_states_per_eV_per_atom_in_ranges_from_the_fermi_level": {"−1.5 to 0 eV": 0.48, "−0.3 to 0 eV": 0.55, "0 to 0.3 eV": 0.52, "0 to 1.5 eV": 0.67}, "shares_at_the_fermi_level_percent": {"Y 4d": 52, "In 5p": 11, "Au 5d": 8, "In 5s": 2, "the rest": 27}, "states_at_the_fermi_level_per_eV_per_atom_of_its_element": {"Y 4d": 0.71, "Au 5d": 0.088, "In 5s": 0.094, "In 5p": 0.61}}, "ground_state": {"method": "r²SCAN", "program": "our DFT code", "energy_above_hull_meV_per_atom": 110, "magnetic_order": "none"}, "notes_on_the_results": {"notes": ["Within 1.5 eV of the Fermi level the density of states, per eV and atom and averaged over about 0.1 eV, is highest (0.91) at the upper end of that range. Within 1.5 eV of the Fermi level it is lowest (0.21) at the lower end of that range."]}, "run_times": {"this_property": ["Our DFT code, r²SCAN single point with density of states (10 atoms, 300 k-points, 1,296-point k-mesh for the density of states): 37 s on 16 vCPUs (Intel Xeon)."]}}